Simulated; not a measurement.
{"formula": "Au2InAl", "space_group": "P2_1/m", "property": "relaxed structure and formation energy", "method": {"name": "r²SCAN", "program": "our DFT code", "known_error": "On alloys and other crystals with few anions or none in our tests, it missed measured formation enthalpies by 0.05 eV per atom and volumes by 1.5% on average. Its competing phases and elements may have used any of our builds. Put on one zero, their energies agreed within 0.13 meV per atom in nine of ten, but about one magnetic run in fifty ended in another state."}, "notes": ["DFT took every step of the relaxation. No distortion of lower symmetry was looked for, except any that an order of spins or orbitals brings, so the crystal may be unstable against one.", "The values with spin–orbit coupling rest on a further run, with no atom moved. All the others leave it out. In our tests on six compounds, our DFT code and VASP differed by 0.01 eV per atom on average in the coupling's effect on the formation energy.", "The hull is built from a list of measured and predicted phases of these elements, in the same method. Most of those were relaxed by a learned potential and then loosely by DFT, which in a few left the potential's cell as it was.", "In our tests the cohesive energies of 22 transition metals missed by 0.4 eV per atom on average, and a compound carries its elements' errors in proportion.", "The states at the Fermi level are averaged over about 0.1 eV.", "A label such as Au1 counts that element's sites, in the structure's order.", "The formation energy is relative to fcc Au, tetragonal In and fcc Al.", "Our list of phases has no other structure of this formula, so none was compared."], "caution": "Some of these results are doubtful; see the notes after them.", "values": {"formation_energy_eV_per_atom": -0.312, "energy_above_hull_meV_per_atom": 33, "cohesive_energy_eV_per_atom": 3.52, "band_gap_eV": 0.0, "states_at_fermi_level_per_eV_per_atom": 0.25, "unenhanced_sommerfeld_coefficient_mJ_per_K2_per_mol_of_atoms": 0.6, "density_g_per_cm3": 11.71, "volume_Å3_per_atom": 19.0, "magnetic_order": "none", "formation_energy_with_spin_orbit_eV_per_atom": -0.331, "band_gap_with_spin_orbit_eV": 0.0, "states_at_fermi_level_with_spin_orbit_per_eV_per_atom": 0.26, "dimensions_of_bonding": 3, "is_polar": false, "nearest_neighbours_Å": {"Au–Al": 2.56, "Au–In": 2.82}, "neighbours": {"Au1": "3 Al (2 at 2.65 and 1 at 3.06 Å), 4 In (1 at 2.82, 2 at 2.90 and 1 at 3.16 Å) and 3 Au (2 at 2.88 and 1 at 3.03 Å)", "Au2": "4 Al (1 at 2.56, 2 at 2.63 and 1 at 3.11 Å), 3 Au (2 at 2.88 and 1 at 3.03 Å) and 3 In (2 at 2.90 and 1 at 3.23 Å)", "In": "7 Au at 2.82 to 3.23 Å, 4 Al (2 at 3.45, 1 at 3.49 and 1 at 3.51 Å) and 2 In at 3.50 Å", "Al": "7 Au (5 at 2.56 to 2.65 and 2 at 3.06 to 3.11 Å)"}, "shortest_distances_of_other_pairs_Å": {"Al–Al": 3.29}, "lowest_mixture_of_other_formulas": [{"formula": "Au7Al4", "space_group": "P2_1/m", "share_of_atoms": 0.55, "formation_energy_eV_per_atom": -0.349, "structure_is_from": "our own calculations"}, {"formula": "AuIn2", "space_group": "Fm-3m", "share_of_atoms": 0.375, "formation_energy_eV_per_atom": -0.312, "structure_is_from": "the Materials Project"}, {"formula": "AuAl2", "space_group": "Fm-3m", "share_of_atoms": 0.075, "formation_energy_eV_per_atom": -0.483, "structure_is_from": "the Materials Project"}], "energy_above_that_mixture_meV_per_atom": 33}, "structure": {"cell": {"a": 5.54, "b": 4.115, "c": 6.999, "beta": 107.72}, "sites": [["Au", "2e", 0.1838, 0.25, 0.2623], ["Au", "2e", 0.1975, 0.25, 0.8322], ["In", "2e", 0.7158, 0.25, 0.4315], ["Al", "2e", 0.682, 0.25, 0.922]], "relaxed_in": "r²SCAN", "before_relaxation": {"source": "a calculated one from the Alexandria database", "space_group": "P2_1/m", "cell": {"a": 5.875, "b": 4.046, "c": 7.283, "beta": 113.74}, "sites": [["Au", "2e", 0.1837, 0.25, 0.2344], ["Au", "2e", 0.1951, 0.25, 0.81], ["In", "2e", 0.7143, 0.25, 0.4401], ["Al", "2e", 0.6734, 0.25, 0.9291]]}}, "notes_on_the_results": {"notes": ["Started from a learned potential's guess instead, DFT relaxes the crystal into another form, which isn't clearly lower.", "No lower state came from starting with parallel spins."]}, "run_times": {"relaxation_and_ground_state": ["The learned potential PET-MAD, first guess at the structure, which DFT may not use (8 atoms): 11 s on 4 vCPUs (AMD EPYC).", "Our DFT code, r²SCAN single point, 8 runs (8 atoms): from 9 s (200 k-points, light settings) to 17 s (240 k-points, spin-polarised, light settings) on 4 vCPUs (AMD EPYC), summing to 1.8 min.", "Our DFT code, r²SCAN single point, 2 runs (8 atoms, 560 k-points): 10 to 16 s each on 16 vCPUs (AMD EPYC).", "Our DFT code, r²SCAN relaxation, 4 runs (8 atoms): from 12 s (240 k-points, 5 steps) to 25 s (560 k-points, 13 steps) on 16 vCPUs (AMD EPYC), summing to 73 s.", "Our DFT code, r²SCAN relaxation (8 atoms, 100 k-points, 6 steps): 16 s on 4 vCPUs (AMD EPYC).", "Our DFT code, r²SCAN single point with band energies (8 atoms, 294 k-points, bands at 370 k-points): 12 s on 16 vCPUs (AMD EPYC).", "Our DFT code, r²SCAN single point with density of states (8 atoms, 150 k-points, 1,200-point k-mesh for the density of states): 12 s on 16 vCPUs (AMD EPYC).", "Our DFT code, r²SCAN+SOC single point with density of states (8 atoms, 150 k-points, 1,200-point k-mesh for the density of states): 39 s on 16 vCPUs (AMD EPYC).", "Together these used 52 vCPU-minutes."]}}